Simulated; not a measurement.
{"formula": "RuOF2", "space_group": "Immm", "property": "infrared spectrum", "method": {"name": "r²SCAN+rVV10, from the harmonic vibrations at Γ and the Born charges, with those charges from Berry phases, and with the electronic permittivity in HSE06", "program": "dft", "known_error": "In our tests of r²SCAN on 200 measured infrared and Raman lines of 41 crystals, half of the frequencies were within 1.6% and nine in ten within 7%, soft ones worst, but no intensity was compared with a measurement; none of those tests was on a magnet."}, "notes": ["In our tests HSE06's electronic permittivity was 5% below the measured one in MnO, and 7 to 25% below PBEsol+U's in four oxides.", "Only a few kinds of bond are examined in naming a mode's motion, so it may also stretch others.", "The magnetic order has less symmetry than the atoms, and the modes are averaged over its domains, so any splitting that it causes is left out.", "The lines are at their harmonic, transverse frequencies. Stability away from Γ wasn't calculated. Intensities are areas, averaged over directions and for a mole of the formula as it's written. A relative one has the largest as 100, and is null where symmetry forbids the line. Brackets give the direction of the field that is absorbed. Only the main shares of the kinetic energy are given.", "The remaining notes are on the crystal's structure and ground state.", "Without a U, the gap in r²SCAN+rVV10 of a compound with moments on an open d shell can be several times too narrow.", "r²SCAN+rVV10 can choose the wrong magnetic order, or give one to a crystal that really has none."], "caution": "The crystal's structure or ground state is in some doubt; see the notes after the results.", "structure": {"cell": {"a": 3.139, "b": 3.636, "c": 8.354}, "sites": [["Ru", "2a", 0, 0, 0], ["O", "2d", 0.5, 0, 0.5], ["F", "4j", 0.5, 0, 0.1519]], "relaxed_in": "r²SCAN+rVV10", "starting_structure": "a calculated one from the Open Quantum Materials Database"}, "values": {"infrared_active_lines": 6, "strongest_line_cm-1": 727, "its_intensity_km_per_mol": 14400, "total_intensity_km_per_mol": 15428, "highest_polar_longitudinal_frequency_cm-1": 992, "lines": [{"frequency_cm-1": 222, "symmetry": "B3g", "relative_intensity": null, "raman_active": true, "kinetic_energy": "F 100%"}, {"frequency_cm-1": 295, "symmetry": "B2u (∥ b)", "relative_intensity": 2, "raman_active": false, "kinetic_energy": "F 75%, Ru 22%"}, {"frequency_cm-1": 415, "symmetry": "B3u (∥ a)", "relative_intensity": 2, "raman_active": false, "kinetic_energy": "O 65%, Ru 26%"}, {"frequency_cm-1": 425, "symmetry": "B1u (∥ c)", "relative_intensity": 0, "raman_active": false, "kinetic_energy": "O 88%"}, {"frequency_cm-1": 435, "symmetry": "B3u (∥ a)", "relative_intensity": 2, "raman_active": false, "kinetic_energy": "F 66%, O 25%"}, {"frequency_cm-1": 466, "symmetry": "Ag", "relative_intensity": null, "raman_active": true, "kinetic_energy": "F 100%"}, {"frequency_cm-1": 467, "symmetry": "B2g", "relative_intensity": null, "raman_active": true, "kinetic_energy": "F 100%"}, {"frequency_cm-1": 523, "symmetry": "B1u (∥ c)", "relative_intensity": 0, "raman_active": false, "kinetic_energy": "F 68%, Ru 30%"}, {"frequency_cm-1": 727, "symmetry": "B2u (∥ b)", "relative_intensity": 100, "raman_active": false, "kinetic_energy": "O 87%", "motion": "stretches Ru–O"}]}, "ground_state": {"method": "r²SCAN+rVV10", "program": "dft", "energy_above_hull_meV_per_atom": 32, "magnetic_order": "antiferromagnetic"}, "notes_on_the_results": {"notes": ["By symmetry, the optical modes are Ag + B2g + B3g, seen in Raman spectra alone; and 2B1u + 2B2u + 2B3u, seen in infrared spectra alone.", "The Born charges, as means over directions and each element's atoms, are 7.62 for Ru, −5.04 for O and −1.29 for F. A line's dipole needn't follow from the mean Born charges, since their principal values run from 1.99 to 16.24 for Ru, from −14.04 to −0.40 for O and from −1.99 to −0.79 for F.", "The remaining notes are on the crystal's structure and ground state.", "The ground state leaves out spin–orbit coupling, which is strong on Ru, and can change or remove the moments, and with them the order and any gap."]}, "run_times": {"this_property": ["r²SCAN+rVV10 finite-difference Γ-point phonons with their ground state (8 atoms, 448 k-points, spin-polarised): 2.4 min on 16 vCPUs (Intel Xeon).", "r²SCAN+rVV10 single point with Berry-phase polarisation, 8 runs (8 atoms, 8×8×8 k-mesh, spin-polarised): 7 to 41 s each on 16 vCPUs, summing to 2.7 min.", "HSE06 single point (8 atoms, 90 k-points, spin-polarised): 10 s on 16 vCPUs (AMD EPYC).", "HSE06 DFPT permittivity and Born charges with their ground state (8 atoms, 90 k-points, further k-points of its own for the field's response, spin-polarised): 2.8 min on 16 vCPUs (AMD EPYC).", "Together these used 2.1 vCPU-hours."]}}